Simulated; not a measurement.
{"formula": "CuFe2(AsO4)2(OH)2", "space_group": "P-1", "property": "band gap and magnetic moments under pressure", "method": {"name": "r²SCAN+U (U = 2.5 eV on Fe), from cells of slightly less and more volume with the shape and atoms relaxed, at 0 K", "program": "dft", "known_error": "In our tests of r²SCAN on nine mostly stiff crystals without moments, the gap's dE/d ln V was on average 1.0 eV from the measured one and its dE/dP 7 meV per GPa, though a soft crystal's error per GPa can be many times that, and those tests say nothing of a magnet's slopes."}, "notes": ["The remaining notes are on the crystal's structure and ground state.", "r²SCAN+U can choose the wrong magnetic order, or give one to a crystal that really has none."], "caution": "Some of these results are doubtful; see the notes after them.", "structure": {"cell": {"a": 5.143, "b": 5.293, "c": 7.552, "alpha": 102.77, "beta": 104.02, "gamma": 102.44}, "sites": [["Cu", "1a", 0, 0, 0], ["Fe", "2i", 0.2267, 0.5915, 0.2237], ["H", "2i", 0.2648, 0.3369, 0.8738], ["As", "2i", 0.3182, 0.794, 0.6913], ["O", "2i", 0.0314, 0.7616, 0.772], ["O", "2i", 0.1206, 0.3327, 0.9372], ["O", "2i", 0.2085, 0.7889, 0.4629], ["O", "2i", 0.4411, 0.5295, 0.715], ["O", "2i", 0.4464, 0.911, 0.1709]], "relaxed_in": "r²SCAN+U (U = 2.5 eV on Fe)", "starting_structure": "a measured one from the Crystallography Open Database"}, "values": {"gap_slope_with_pressure_meV_per_GPa": -28.9, "gap_slope_with_log_volume_eV": 1.91, "least_direct_gap_slope_with_log_volume_eV": null, "log_moment_slope_with_log_volume": 0.0, "hydrostatic_bulk_modulus_GPa": 65.9}, "ground_state": {"method": "r²SCAN+U", "program": "dft", "energy_above_hull_meV_per_atom": 0, "band_gap_eV": 1.95, "magnetic_order": "antiferromagnetic"}, "notes_on_the_results": {"notes": ["With 2% less and more volume (steps of 0.02 in ln V), and the shape and atoms relaxed, in the same magnetic order, the pressure changes by +1.35 and −1.29 GPa, which is a bulk modulus of 65.9 GPa. Each 1% of volume changes a by 0.42%, b by 0.38% and c by 0.20%, and the angles too.", "The r²SCAN+U gap changes by −41 meV when squeezed and by +35 meV when stretched, so dE/d ln V is 1.91 eV and dE/dP is −28.9 meV per GPa.", "The least direct gap changes by −21 meV when squeezed and by +12 meV when stretched. Those make no single slope. The squeezed side alone gives a dE/d ln V of 1.04 eV and the stretched side 0.58, and neither counts as a result.", "The integral of the spin density's size, which is 0.63 μB per atom, changes by −0.01% when squeezed and by +0.01% when stretched, so d ln m/d ln V is 0.00.", "The remaining notes are on the crystal's structure and ground state.", "The crystal has moments on Cu, which has no U, and in our tests on such compounds the gap in r²SCAN+U was typically a third of HSE06's."]}, "run_times": {"this_property": ["r²SCAN+U relaxation in a fixed cell, 9 runs (34 atoms, 112 k-points, spin-polarised): from 54 s (2 steps) to 2.0 min (7 steps) on 16 vCPUs (AMD EPYC), summing to 14 min.", "r²SCAN+U single point with band energies, 3 runs (34 atoms, 112 k-points, spin-polarised): from 43 s (bands at 36 k-points) to 51 s (bands at 37 k-points) on 16 vCPUs (AMD EPYC), summing to 2.3 min.", "Together these used 4.5 vCPU-hours."]}}